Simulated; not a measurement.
{"formula": "Cr3FeIr12", "space_group": "P4/mmm", "property": "magnetic moments under pressure", "method": {"name": "r²SCAN, from cells of slightly less and more volume with the shape and atoms relaxed, at 0 K", "program": "dft", "known_error": "In our tests of r²SCAN on three strongly magnetic metals, the net moment's fall with pressure was within 12% of the measured one in two of them, but three times too small in YFe₂, and in 29 crystals whose d ln m/d ln V was 1 or more, another meta-GGA found no magnetic order in half, and typically differed by a factor of two in the rest."}, "notes": ["The values leave out spin–orbit coupling.", "The remaining notes are on the crystal's structure and ground state.", "r²SCAN puts the magnetic metals Cr, Fe and Co too low in energy beside many of their compounds, so one that has been made can seem unstable, most of all where that element is among its competing phases.", "r²SCAN can give a metal moments that are too large, or that the real one lacks, and can choose the wrong order."], "values": {"log_moment_slope_with_log_volume": 1.93, "hydrostatic_bulk_modulus_GPa": 308}, "structure": {"cell": {"a": 3.807, "c": 15.231}, "sites": [["Cr", "1a", 0, 0, 0], ["Cr", "2g", 0, 0, 0.2495], ["Fe", "1b", 0, 0, 0.5], ["Ir", "1c", 0.5, 0.5, 0], ["Ir", "1d", 0.5, 0.5, 0.5], ["Ir", "2h", 0.5, 0.5, 0.2499], ["Ir", "4i", 0, 0.5, 0.1251], ["Ir", "4i", 0, 0.5, 0.374]], "relaxed_in": "r²SCAN", "starting_structure": "a calculated one from the Alexandria database"}, "ground_state": {"method": "r²SCAN", "program": "dft", "energy_above_hull_meV_per_atom": 13, "magnetic_order": "ferrimagnetic"}, "notes_on_the_results": {"notes": ["With 2% less and more volume (steps of 0.02 in ln V), and the shape and atoms relaxed, in the same magnetic order, the pressure changes by +6.49 and −5.85 GPa, which is a bulk modulus of 308 GPa. Each 1% of volume changes a by 0.33% and c by 0.33%.", "The integral of the spin density's size, which is 0.91 μB per atom, changes by −3.86% when squeezed and by +3.86% when stretched, so d ln m/d ln V is 1.93. The net moment changes by −0.036 and +0.036 μB per formula unit."]}, "run_times": {"this_property": ["r²SCAN relaxation in a fixed cell, 5 runs (16 atoms, 392 k-points, spin-polarised): from 27 s (1 step) to 63 s (4 steps) on 16 vCPUs (Intel Xeon), summing to 3.9 min."]}}